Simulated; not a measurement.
{"material": "amorphous Hf₀.₈Er₀.₂O₁.₉ on InP", "family": "amorphous insulators on silicon, germanium and other cubic channels", "design": {"channel": "InP", "host": "Hf", "guest": "Er", "share": 0.2, "nitrogen": 0}, "what": "one cell of amorphous Hf₀.₈Er₀.₂O₁.₉", "formula": "Er6Hf24O57", "method": "Quenched from the melt with the learned potential PET-MAD, which also gave the vibrations, and relaxed with its cell in r²SCAN (our DFT code). The gap with vibrations is from one snapshot, so its difference from the gap at rest is noisy. A gap is at Γ. It passes over one filled level for every 20 anions, and up to as many empty ones that are spread over fewer than ten atoms. The optical permittivity is from r²SCAN in VASP.", "check_against_measurements": {"summary": "This method failed its check, against internal photoemission from one group on 12 channels and photoemission from seven groups on silicon. Between channels, a change in the insulator's conduction edge over the channel's valence edge was 0.68 eV off (root mean square), where 0.5 was allowed and predicting no change gives 0.70. A change of insulator was 0.69 eV off for electrons, against 0.64, and 0.87 for holes, against 0.92. Without silica, both were about twice as far off as predicting no change. Against internal photoemission, the conduction edges of insulators other than silica lay 0.5 eV too low on silicon, on average, and 0.5 eV too high on germanium. Barriers for holes were 0.7 eV too high on average, and Al₂O₃'s and HfO₂'s on silicon 0.9 to 2.3 eV too high. Nine of the alloy channels weren't compared, SiGe among them. The channel's gap, which the barrier for electrons subtracts, is unchecked, as are the density, the permittivity and the bonds.", "properties": {}}, "known_limit": "Where our DFT code holds a lanthanide's 4f shell in the core, it uses pslibrary's PAW files with an added f projector. That projector was set by agreement with VASP, so a repeat in VASP isn't wholly independent.", "caveats": ["The learned potential treated Er as Y. DFT has Er with its 4f shell in the core, so the edges leave out any 4f levels.", "By our own rule, a cell is partly crystallised if its cations' strongest Bragg peak is over half a perfect crystal's. Glassy ones have 0.15 to 0.4 of it, and some lie between.", "The hybrid's gaps of these glasses can miss those of real films by about 2 eV either way. Silica's is 9.9 eV against a measured 8.9 (Afanas'ev and Stesmans, 2000)."], "quench_ps": 13.8, "partly_crystallised": true, "density_g_cm3": 9.08, "optical_permittivity_zz": 4.085, "gap_ev": {"r2scan": 4.707, "hse06": 5.794, "dielectric_dependent_pbe0": 6.505, "dielectric_dependent_pbe0_with_vibrations": 6.192}, "cations": {"Er": {"anions_around": 7.5, "median_bond_angstrom": 2.273}, "Hf": {"anions_around": 6.167, "median_bond_angstrom": 2.094}}, "largest_force_left_ev_angstrom": 0.015, "structure_from_learned_potential": {"lattice_angstrom": [[10.442, 0.0, 0.0], [0.0, 10.442, 0.0], [0.0, 0.0, 10.442]], "sites_fractional": [["O", 0.2675, 0.7881, 0.2718], ["Er", 0.0852, 0.999, 0.8502], ["O", 0.4574, 0.5485, 0.9981], ["O", 0.5051, 0.7546, 0.2119], ["Hf", 0.7635, 0.3276, 0.3122], ["O", 0.9325, 0.3592, 0.1832], ["O", 0.9373, 0.6239, 0.4051], ["O", 0.0885, 0.428, 0.6195], ["Hf", 0.9487, 0.1822, 0.082], ["O", 0.9029, 0.0205, 0.993], ["Hf", 0.1532, 0.0032, 0.3175], ["Hf", 0.364, 0.864, 0.099], ["O", 0.5211, 0.5958, 0.7388], ["O", 0.5809, 0.2392, 0.2619], ["Hf", 0.6829, 0.6958, 0.2458], ["Hf", 0.1313, 0.6804, 0.8627], ["O", 0.4356, 0.21, 0.4933], ["Er", 0.8621, 0.5123, 0.0478], ["O", 0.7262, 0.504, 0.2298], ["O", 0.7306, 0.7011, 0.0495], ["O", 0.7551, 0.8579, 0.5544], ["O", 0.3069, 0.031, 0.2046], ["Er", 0.9279, 0.1501, 0.5795], ["O", 0.3952, 0.7802, 0.5445], ["O", 0.4459, 0.204, 0.9322], ["Hf", 0.2947, 0.1745, 0.051], ["Hf", 0.2618, 0.4956, 0.594], ["O", 0.5923, 0.3588, 0.6905], ["O", 0.517, 0.0194, 0.6606], ["O", 0.745, 0.1594, 0.4747], ["O", 0.537, 0.9989, 0.0941], ["Hf", 0.8914, 0.8454, 0.0777], ["Hf", 0.3999, 0.6791, 0.3716], ["O", 0.0222, 0.5295, 0.9052], ["Hf", 0.2476, 0.1854, 0.5608], ["O", 0.0704, 0.8582, 0.431], ["O", 0.4705, 0.8125, 0.9417], ["Hf", 0.6061, 0.5333, 0.5806], ["O", 0.6911, 0.1487, 0.7748], ["O", 0.2454, 0.3482, 0.4379], ["O", 0.1457, 0.5155, 0.2398], ["O", 0.2587, 0.9981, 0.5024], ["O", 0.1144, 0.1597, 0.7014], ["Hf", 0.9357, 0.5273, 0.5652], ["O", 0.876, 0.3414, 0.6769], ["O", 0.7587, 0.8772, 0.227], ["O", 0.8946, 0.3031, 0.9417], ["O", 0.776, 0.5989, 0.6439], ["Hf", 0.0736, 0.7025, 0.2982], ["O", 0.9505, 0.6747, 0.152], ["Hf", 0.6384, 0.0463, 0.2427], ["Hf", 0.0867, 0.3389, 0.3138], ["O", 0.9265, 0.3613, 0.4266], ["O", 0.4188, 0.5233, 0.258], ["O", 0.1163, 0.1783, 0.9634], ["O", 0.6918, 0.817, 0.8113], ["O", 0.9738, 0.7998, 0.9002], ["O", 0.8036, 0.1517, 0.2119], ["Er", 0.0996, 0.3484, 0.8239], ["Hf", 0.7533, 0.3246, 0.8137], ["O", 0.043, 0.8975, 0.1913], ["O", 0.2579, 0.5666, 0.769], ["Hf", 0.8535, 0.8049, 0.7043], ["Hf", 0.5699, 0.8747, 0.5458], ["Er", 0.4363, 0.4045, 0.8464], ["Hf", 0.5913, 0.6704, 0.9056], ["O", 0.6356, 0.3884, 0.4493], ["Hf", 0.2987, 0.5121, 0.1036], ["O", 0.098, 0.1718, 0.2078], ["O", 0.2351, 0.6937, 0.0307], ["O", 0.5991, 0.6827, 0.4336], ["Hf", 0.4409, 0.3475, 0.3486], ["O", 0.0882, 0.1577, 0.4391], ["Hf", 0.5991, 0.1872, 0.5906], ["O", 0.3083, 0.3265, 0.6929], ["O", 0.2574, 0.3791, 0.97], ["O", 0.2911, 0.9909, 0.9652], ["O", 0.196, 0.8432, 0.7572], ["Er", 0.5379, 0.0112, 0.8778], ["Hf", 0.202, 0.8212, 0.5696], ["O", 0.5527, 0.9733, 0.393], ["O", 0.3216, 0.3101, 0.1968], ["O", 0.6935, 0.4793, 0.9107], ["O", 0.0176, 0.6872, 0.662], ["O", 0.2095, 0.6432, 0.4675], ["O", 0.428, 0.5078, 0.494], ["O", 0.9393, 0.9745, 0.6963]]}, "structure_after_r2scan": {"lattice_angstrom": [[10.525, -0.065, 0.158], [-0.065, 10.242, 0.17], [0.158, 0.17, 10.522]], "sites_fractional": [["O", 0.2662, 0.7886, 0.2699], ["Er", 0.0744, 0.9993, 0.8429], ["O", 0.4621, 0.5422, 0.9965], ["O", 0.5031, 0.7592, 0.2105], ["Hf", 0.7652, 0.3214, 0.3183], ["O", 0.9355, 0.3589, 0.1855], ["O", 0.9401, 0.6162, 0.3997], ["O", 0.085, 0.4222, 0.6241], ["Hf", 0.9521, 0.1803, 0.0837], ["O", 0.902, 0.0224, 0.991], ["Hf", 0.1527, 0.0022, 0.3166], ["Hf", 0.3674, 0.8634, 0.0966], ["O", 0.5267, 0.6054, 0.739], ["O", 0.5862, 0.2375, 0.2681], ["Hf", 0.6758, 0.6922, 0.244], ["Hf", 0.1401, 0.6827, 0.8728], ["O", 0.4352, 0.2099, 0.5016], ["Er", 0.8635, 0.5109, 0.0485], ["O", 0.7268, 0.4993, 0.2324], ["O", 0.7352, 0.6987, 0.0532], ["O", 0.7418, 0.8645, 0.553], ["O", 0.3056, 0.0307, 0.1982], ["Er", 0.9278, 0.1624, 0.5797], ["O", 0.3846, 0.7767, 0.5443], ["O", 0.4459, 0.217, 0.9306], ["Hf", 0.2925, 0.1772, 0.0487], ["Hf", 0.2583, 0.4924, 0.5927], ["O", 0.5887, 0.3638, 0.7003], ["O", 0.5128, 0.0191, 0.6633], ["O", 0.7458, 0.1601, 0.4832], ["O", 0.5421, 0.0067, 0.0892], ["Hf", 0.8936, 0.8426, 0.0769], ["Hf", 0.3961, 0.6816, 0.3726], ["O", 0.0241, 0.5292, 0.9053], ["Hf", 0.2441, 0.1819, 0.5612], ["O", 0.0681, 0.8528, 0.427], ["O", 0.4809, 0.8146, 0.9438], ["Hf", 0.605, 0.5364, 0.5811], ["O", 0.6826, 0.148, 0.78], ["O", 0.2453, 0.3462, 0.437], ["O", 0.1522, 0.5139, 0.2402], ["O", 0.2524, 0.9953, 0.5003], ["O", 0.1063, 0.1641, 0.7009], ["Hf", 0.9371, 0.5249, 0.5648], ["O", 0.8639, 0.3443, 0.6772], ["O", 0.7571, 0.8729, 0.2266], ["O", 0.892, 0.3026, 0.945], ["O", 0.7763, 0.6015, 0.632], ["Hf", 0.0748, 0.7007, 0.2907], ["O", 0.9589, 0.6689, 0.1455], ["Hf", 0.6377, 0.0421, 0.2381], ["Hf", 0.0851, 0.3373, 0.3142], ["O", 0.9272, 0.3541, 0.4311], ["O", 0.4244, 0.5254, 0.2622], ["O", 0.1167, 0.1727, 0.9602], ["O", 0.7123, 0.8083, 0.8153], ["O", 0.9876, 0.8022, 0.9069], ["O", 0.806, 0.1479, 0.2161], ["Er", 0.1038, 0.3495, 0.8281], ["Hf", 0.7491, 0.3239, 0.8217], ["O", 0.0415, 0.9, 0.1904], ["O", 0.2559, 0.5653, 0.7655], ["Hf", 0.8504, 0.805, 0.6871], ["Hf", 0.5572, 0.877, 0.5458], ["Er", 0.427, 0.4131, 0.8398], ["Hf", 0.6009, 0.6705, 0.9058], ["O", 0.6353, 0.3842, 0.4573], ["Hf", 0.3091, 0.5049, 0.1084], ["O", 0.1039, 0.1757, 0.2041], ["O", 0.2438, 0.6934, 0.0327], ["O", 0.5942, 0.686, 0.4324], ["Hf", 0.4451, 0.3454, 0.3517], ["O", 0.0864, 0.1561, 0.4383], ["Hf", 0.5995, 0.1945, 0.5968], ["O", 0.3031, 0.3226, 0.6968], ["O", 0.2533, 0.3812, 0.9731], ["O", 0.3074, 0.997, 0.959], ["O", 0.1922, 0.8473, 0.7561], ["Er", 0.5229, 0.0228, 0.8786], ["Hf", 0.1892, 0.8136, 0.5704], ["O", 0.5431, 0.9715, 0.3888], ["O", 0.335, 0.3093, 0.1952], ["O", 0.7038, 0.4866, 0.9114], ["O", 0.0183, 0.6906, 0.6508], ["O", 0.2059, 0.6374, 0.4643], ["O", 0.4282, 0.5058, 0.4985], ["O", 0.94, 0.9763, 0.6883]]}, "run_times": ["r²SCAN and HSE06 on the channel's crystal in our DFT code (8 atoms): 28 s on 16 vCPUs (AMD EPYC).", "melt, quench and vibrations of the glass with PET-MAD, 6 runs (87 atoms): 873 to 2,507 s each on 4 vCPUs (AMD EPYC, Intel Xeon).", "r²SCAN relaxation of the glass in our DFT code, 6 runs (87 atoms): 126 to 917 s each on 16 vCPUs (AMD EPYC, Intel Xeon).", "levels of the glass in our DFT code, once with HSE06 and twice with dielectric-dependent PBE0, 6 runs (87 atoms): 383 to 683 s each on 16 vCPUs (Intel Xeon).", "melt and quench of the insulator on the channel with PET-MAD, 10 runs (245 atoms): 851 to 1,421 s each on 16 vCPUs (AMD EPYC).", "r²SCAN relaxation of the stack in our DFT code, 10 runs (245 atoms): 299 to 832 s each on 16 vCPUs (AMD EPYC, Intel Xeon)."]}